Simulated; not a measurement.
{"formula": "Ba2CrPaS6", "space_group": "P2_1/c", "property": "magnetic ground state among collinear orders", "method": {"name": "r²SCAN", "program": "dft", "known_error": "On insulators without a U in our tests, it told rightly whether a magnet has a net moment or is an antiferromagnet in 124 of 135, missed measured ordered moments by 0.4 μB on average, and gave an order to 9 of 22 that really have none. Its competing phases and elements may have used any of our builds. Put on one zero, their energies agreed within 0.13 meV per atom in nine of ten, but about one magnetic run in fifty ended in another state."}, "notes": ["The moments are spins alone, and a site's is that within a sphere whose radius is about 0.4 of its atom's shortest bond.", "The values with spin–orbit coupling rest on a further run, with no atom moved and the spins started along c. All the others leave it out.", "Few compounds of Pa have been made, so a missing competing phase is likelier than usual."], "caution": "Some of these results are doubtful; see the notes after them.", "structure": {"cell": {"a": 7.053, "b": 7.015, "c": 12.171, "beta": 125.25}, "sites": [["Ba", "4e", 0.2435, 0.0269, 0.7485], ["Cr", "2a", 0, 0, 0], ["Pa", "2d", 0.5, 0, 0.5], ["S", "4e", 0.1871, 0.2332, 0.4732], ["S", "4e", 0.2389, 0.714, 0.4731], ["S", "4e", 0.292, 0.0017, 0.2401]], "relaxed_in": "r²SCAN", "starting_structure": "a calculated one from the Alexandria database"}, "values": {"magnetic_order": "antiferromagnetic", "kind_of_order_is_decided_in_this_method": true, "net_moment_μB_per_formula_unit": 0.0, "site_moments_μB": {"Cr": [2.68, -2.68]}, "with_spin_orbit": {"sizes_of_spin_moments_μB": {"Cr": 2.68}}, "without_it_on_the_same_k_points": {"sizes_of_spin_moments_μB": {"Cr": 2.68}}, "list_of_orders": [{"order": "the ground state's order (spins opposed in 2/3 of the Cr–Cr pairs at 7.03 Å)", "energy_meV_per_magnetic_atom": -14.7}, {"order": "spins opposed in half of the Cr–Cr pairs at 7.03 Å", "energy_meV_per_magnetic_atom": -12.2}, {"order": "spins opposed in 1/3 of the Cr–Cr pairs at 7.03 Å", "energy_meV_per_magnetic_atom": -8.0}, {"order": "parallel spins", "energy_meV_per_magnetic_atom": 0}]}, "ground_state": {"method": "r²SCAN", "program": "dft", "energy_above_hull_meV_per_atom": 0}, "notes_on_the_results": {"notes": ["By their coarse meshes of k-points, the list's energies can be several meV off.", "Spins are opposed in 2/3 of the Cr–Cr pairs at 7.03 Å and in none at 9.94 Å. The spins form alternating (001) layers, 5.0 Å apart. With its spins parallel, the net moment is 3.00 μB per formula unit, which counts the spin outside the spheres too.", "This is the lowest state found from nine collinear starts. The list's distances and energies, per Cr, are from rougher runs with fewer k-points, on the structure relaxed from parallel spins. With the full k-points, and relaxed only where that promised a gain, this state lies 14.7 meV per Cr below parallel spins. Relaxing this order promised next to no gain, so its structure is the one to which the parallel start relaxed. The list leaves out the state without moments, which lies at +2249.", "Without a U, the gap in r²SCAN of a compound with moments on an open d shell can be several times too narrow."]}}